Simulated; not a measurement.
{"material": "amorphous Zr₅₄Ni₂₁Cu₁₇Si₈", "nominal_atomic_percent": {"Cu": 17.0, "Ni": 21.0, "Si": 8.0, "Zr": 54.0}, "how_its_cells_were_made": "The learned potential PET-MAD-S 1.6 cooled 6 melts of about 100 atoms (starting temperature 2100 to 2600 K) at 23 to 28 K/ps, with its pressure corrected to DFT's, to 45% of their starting temperature, and then to 300 K in a few ps. VASP, in r²SCAN at one k-point, without spin, then relaxed each glass's atoms and volume at 0 K. So fast a quench leaves more disorder than a real glass has, and the composition may really crystallise or unmix.", "cell": "Number 1 of 6. One cell's values scatter about the glass's.", "atoms_in_the_cell": {"Cu": 16, "Ni": 20, "Si": 8, "Zr": 52}, "structure": {"method": "A learned potential's quench, relaxed in r²SCAN by VASP.", "cubic_cell_side_angstrom": 11.939, "positions_angstrom": {"Cu": [[4.71, 2.74, 0.78], [8.67, 2.91, 4.17], [10.92, 9.43, 8.36], [6.51, 5.61, 6.96], [8.85, 8.32, 8.1], [0.07, 11.19, 7.14], [8.28, 7.97, 10.45], [8.62, 7.8, 3.9], [1.29, 5.98, 5.78], [8.98, 6.31, 5.85], [0.27, 1.62, 3.63], [0.36, 3.88, 2.35], [4.41, 6.78, 6.1], [5.2, 1.56, 6.33], [9.78, 0.11, 3.81], [4.96, 7.93, 0.96]], "Ni": [[5.37, 8.25, 10.44], [6.81, 3.27, 5.94], [3.51, 2.67, 7.83], [1.53, 3.57, 4.83], [6.01, 3.76, 10.88], [9.59, 9.95, 10.76], [7.01, 0.83, 8.24], [6.27, 10.89, 6.51], [1.85, 5.39, 10.46], [10.99, 5.02, 9.29], [5.03, 9.16, 5.1], [2.22, 3.68, 0.69], [7.13, 6.44, 1.98], [3.54, 10.1, 0.45], [0.67, 8.82, 6.59], [8.08, 0.06, 10.55], [11.71, 10.9, 10.07], [7.36, 1.44, 0.58], [4.97, 4.52, 2.82], [11.39, 11.84, 1.95]], "Si": [[10.84, 2.55, 8.87], [4.3, 10.33, 10.22], [0.72, 1.69, 1.27], [2.31, 10.68, 6.59], [6.57, 7.48, 8.71], [4.56, 9.73, 2.62], [10.13, 9.77, 2.98], [7.81, 0.99, 2.84]], "Zr": [[2.56, 8.38, 4.98], [2.33, 5.59, 3.37], [0.31, 3.41, 11.07], [3.9, 5.46, 0.6], [9.77, 9.84, 5.82], [11.16, 7.59, 10.26], [2.88, 2.43, 2.77], [4.48, 5.72, 8.91], [11.1, 4.37, 4.81], [8.91, 11.26, 0.98], [6.11, 3.18, 8.36], [6.64, 6.21, 11.35], [9.11, 3.54, 7.02], [9.1, 8.04, 1.1], [4.17, 0.05, 8.11], [5.66, 0.9, 10.63], [1.03, 3.87, 7.61], [6.47, 9.88, 0.18], [4.29, 11.46, 4.78], [1.76, 6.84, 8.31], [9.64, 0.05, 8.48], [11.87, 9.72, 0.62], [10.03, 2.44, 1.88], [8.53, 5.64, 8.83], [2.32, 8.18, 1.99], [4.24, 8.84, 7.83], [0.46, 6.14, 0.81], [5.11, 7.15, 3.48], [2.83, 7.84, 10.92], [10.88, 0.81, 11.28], [7.02, 8.3, 6.16], [11.08, 1.53, 6.07], [2.46, 0.54, 11.52], [7.87, 0.77, 5.74], [1.17, 1.1, 8.85], [0.36, 10.81, 4.43], [7.13, 5.13, 4.39], [7.19, 3.83, 1.46], [8.48, 2.73, 10.35], [9.65, 5.18, 11.8], [9.72, 5.47, 2.7], [5.72, 2.32, 3.85], [2.19, 11.37, 2.34], [7.22, 10.2, 3.5], [2.21, 1.4, 5.84], [3.41, 3.22, 10.24], [6.92, 10.24, 8.99], [11.05, 6.86, 7.14], [5.21, 0.27, 1.74], [11.69, 7.64, 3.83], [4.02, 4.21, 5.85], [1.7, 9.92, 9.15]]}}, "density": {"method": "The volume that VASP's r²SCAN gave after the learned potential's quench.", "known_error": "Against 31 measured amorphous metals it was 3% high on average, and its root-mean-square error in a change was 9%.", "g_per_cm3": 6.98}, "resistivity": {"method": "Calculated by the Kubo–Greenwood formula, in r²SCAN without spin, by our plane-wave PAW DFT code, at 500 eV on a shifted 3×3×3 mesh. The formula's delta function is broadened to a half-width of 0.1 eV at 1/e of its height. The conductivity is averaged over the axes. The structure is VASP's relaxed one, with no thermal motion, so the temperature enters only by the Fermi function. Spin–orbit coupling, localisation beyond the cell, and a real sample's impurities, voids and surfaces are left out.", "known_error": "It narrowly missed our bar on 93 measured amorphous metals with under 40% of Mn, Fe and Co. It was about 10% low on average, and the root-mean-square error of the logarithm was 26% (32% among films), against 53% for one constant. By a split made afterwards, the 71 that are based on transition metals give 21% against 28%, with 83% of clearly different pairs in the right order, where our bar is 85%. All ten that measure over 300 µΩ cm came out at 0.4 to 0.7 of that. Only one of the 93 held nitrogen, and none was a boride or phosphide of an early transition metal.", "at_300_k_microohm_cm": 189.0, "at_other_broadenings_microohm_cm": {"0.05 eV": 199.0, "0.2 eV": 190.0, "0.4 eV": 181.0}, "notes_on_the_results": {"cautions": ["Among the checked alloys that were calculated at 100 to 200 µΩ cm, one constant did as well as this method (22%), so a small difference from another such alloy may not be real."]}}, "density_of_states": {"method": "Our sums over the same levels, in r²SCAN without spin, by our plane-wave PAW DFT code, each broadened by exp(−x²/s²) with s = 0.15 eV, and counting both spins.", "known_error": "It wasn't checked against measurements. A measured Sommerfeld coefficient is larger than the bare one, by the electrons' coupling to vibrations and spins.", "at_the_fermi_level_per_ev_and_atom": 0.79}, "run_times": ["r²SCAN ground state and Kubo–Greenwood sums in our DFT code (96 atoms): 358 s on 16 vCPUs (AMD EPYC)."]}